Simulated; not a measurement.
{"formula": "Ca3Pd2Sb3", "space_group": "Cmcm", "property": "relaxed structure and formation energy", "method": {"name": "r²SCAN", "program": "dft", "known_error": "On compounds other than oxides and halides in our tests, it missed measured formation enthalpies by 0.06 eV per atom and volumes by 1.6% on average. Its competing phases and elements may have used any of our builds. Put on one zero, their energies agreed within 0.13 meV per atom in nine of ten, but about one magnetic run in fifty ended in another state."}, "notes": ["A learned potential took the relaxation's first steps, and DFT finished it. No distortion of lower symmetry was looked for, except any that an order of spins or orbitals brings, so the crystal may be unstable against one.", "The values with spin–orbit coupling rest on a further run, with no atom moved. All the others leave it out.", "The hull is built from a list of measured and predicted phases of these elements, in the same method. Most of those were relaxed by a learned potential and then loosely by DFT, which in a few left the potential's cell as it was.", "In our tests the cohesive energies of 22 transition metals missed by 0.4 eV per atom on average, and a compound carries its elements' errors in proportion.", "The states at the Fermi level are averaged over about 0.1 eV.", "A label such as Ca1 counts that element's sites, in the structure's order.", "The formation energy is relative to fcc Ca, fcc Pd (ferromagnetic in r²SCAN, unlike the real metal; the moments lower that metal by about 10 meV per Pd atom) and rhombohedral Sb.", "Our list of phases has no other structure of this formula, so none was compared."], "values": {"formation_energy_eV_per_atom": -1.02, "energy_above_hull_meV_per_atom": 15, "cohesive_energy_eV_per_atom": 3.78, "band_gap_eV": 0.0, "states_at_fermi_level_per_eV_per_atom": 0.26, "unenhanced_sommerfeld_coefficient_mJ_per_K2_per_mol_of_atoms": 0.61, "density_g_per_cm3": 5.91, "volume_Å3_per_atom": 24.54, "magnetic_order": "none", "formation_energy_with_spin_orbit_eV_per_atom": -1.017, "band_gap_with_spin_orbit_eV": 0.0, "states_at_fermi_level_with_spin_orbit_per_eV_per_atom": 0.26, "dimensions_of_bonding": 3, "is_polar": false, "nearest_neighbours_Å": {"Pd–Sb": 2.66, "Ca–Sb": 3.23}, "neighbours": {"Ca1": "5 Sb (2 at 3.23, 2 at 3.26 and 1 at 3.30 Å), 4 Pd at 3.35 Å and 6 Ca (2 at 3.74 and 4 at 4.02 Å)", "Ca2": "7 Sb (4 at 3.25, 1 at 3.42 and 2 at 3.45 Å), 4 Pd (1 at 3.25, 2 at 3.27 and 1 at 3.46 Å) and 4 Ca (1 at 3.74, 1 at 3.89 and 2 at 4.02 Å)", "Pd": "4 Sb (2 at 2.66, 1 at 2.75 and 1 at 2.86 Å) and 6 Ca at 3.25 to 3.46 Å", "Sb1": "2 Pd at 2.75 Å (114° apart) and 7 Ca (2 at 3.23, 4 at 3.25 and 1 at 3.30 Å)", "Sb2": "3 Pd (2 at 2.66 and 1 at 2.86 Å), 1 Sb at 2.92 Å and 6 Ca at 3.25 to 3.45 Å"}, "shortest_distances_of_other_pairs_Å": {"Pd–Pd": 3.95}, "lowest_mixture_of_other_formulas": [{"formula": "CaPdSb", "space_group": "Pnma", "share_of_atoms": 0.75, "formation_energy_eV_per_atom": -1.014, "structure_is_from": "the Materials Project"}, {"formula": "CaSb", "space_group": "P-62m", "share_of_atoms": 0.25, "formation_energy_eV_per_atom": -1.098, "structure_is_by_analogy": true}], "energy_above_that_mixture_meV_per_atom": 15}, "structure": {"cell": {"a": 4.613, "b": 11.108, "c": 15.327}, "sites": [["Ca", "4c", 0, 0.1363, 0.25], ["Ca", "8f", 0, 0.4122, 0.1097], ["Pd", "8f", 0, 0.2956, 0.5994], ["Sb", "4c", 0, 0.8394, 0.25], ["Sb", "8f", 0, 0.1208, 0.0375]], "relaxed_in": "r²SCAN", "before_relaxation": {"source": "a calculated one from the Alexandria database", "space_group": "Cmcm", "cell": {"a": 4.636, "b": 11.144, "c": 15.423}, "sites": [["Ca", "4c", 0, 0.1378, 0.25], ["Ca", "8f", 0, 0.4139, 0.1101], ["Pd", "8f", 0, 0.2951, 0.6009], ["Sb", "4c", 0, 0.8421, 0.25], ["Sb", "8f", 0, 0.1226, 0.0369]]}}, "notes_on_the_results": {"notes": ["The relaxed crystal is itself among the listed phases, one from Alexandria.", "No moments survive from a start with parallel spins.", "Its electrons could fill whole bands, but these overlap the next by at least 1.71 eV."]}, "run_times": {"relaxation_and_ground_state": ["The learned potential PET-MAD, first guess at the structure, which DFT may not use (16 atoms): 13 s on 4 vCPUs (Intel Xeon).", "r²SCAN single point, 2 runs (16 atoms): 23 s (96 k-points, light settings) and 29 s (24 k-points, spin-polarised) on 4 vCPUs (AMD EPYC).", "r²SCAN single point, 2 runs (16 atoms): 13 s (96 k-points, spin-polarised, light settings) and 19 s (288 k-points) on 16 vCPUs (AMD EPYC).", "r²SCAN relaxation (16 atoms, 120 k-points, 5 steps): 22 s on 16 vCPUs (AMD EPYC).", "r²SCAN single point with band energies (16 atoms, 120 k-points, bands at 124 k-points): 28 s on 16 vCPUs (AMD EPYC).", "r²SCAN single point with density of states (16 atoms, 54 k-points, 432-point k-mesh for the density of states): 19 s on 16 vCPUs (AMD EPYC).", "r²SCAN+SOC single point with density of states (16 atoms, 54 k-points, 432-point k-mesh for the density of states): 64 s on 16 vCPUs (AMD EPYC).", "Together these used 48 vCPU-minutes."]}}